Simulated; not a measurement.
{"formula": "Sr4P2BrCl", "space_group": "P2/m", "property": "relaxed structure and formation energy", "method": {"name": "r²SCAN+rVV10", "program": "dft"}, "notes": ["A learned potential took the relaxation's first steps, and DFT finished it. No distortion of lower symmetry was looked for, except any that an order of spins or orbitals brings, so the crystal may be unstable against one.", "The hull is built from a list of measured and predicted phases of these elements, in the same method. Most of those were relaxed by a learned potential and then loosely by DFT, which in a few left the potential's cell as it was.", "A label such as Sr1 counts that element's sites, in the structure's order.", "Our list of phases has no other structure of this formula, so none was compared.", "The gap in r²SCAN+rVV10 is typically 20 to 30% too narrow, by our tests."], "values": {"formation_energy_eV_per_atom": -1.901, "energy_above_hull_meV_per_atom": 9, "cohesive_energy_eV_per_atom": 4.11, "band_gap_eV": 1.7, "gap_is_direct": true, "least_direct_gap_eV": 1.7, "density_g_per_cm3": 3.6, "volume_Å3_per_atom": 30.46, "magnetic_order": "none", "dimensions_of_bonding": 3, "is_polar": false, "nearest_neighbours_Å": {"Sr–P": 2.98, "Sr–Cl": 3.26, "Sr–Br": 3.28}, "neighbours": {"Sr1": "3 P (2 at 2.98 and 1 at 3.00 Å), 1 Cl at 3.26 Å and 2 Br at 3.28 Å [SrP₃ClBr₂ octahedron, angles 85 to 96°]", "Sr2": "3 P (1 at 2.98 and 2 at 3.00 Å), 2 Cl at 3.26 Å and 1 Br at 3.28 Å [SrP₃Cl₂Br octahedron, angles 85 to 96°]", "P1": "6 Sr at 3.00 Å", "P2": "6 Sr at 2.98 Å", "Br": "6 Sr at 3.28 Å", "Cl": "6 Sr at 3.26 Å"}, "shortest_distances_of_other_pairs_Å": {"Sr–Sr": 3.98}, "lowest_mixture_of_other_formulas": [{"formula": "Sr2PBr", "space_group": "R-3m", "share_of_atoms": 0.5, "formation_energy_eV_per_atom": -1.83, "structure_is_from": "Alexandria"}, {"formula": "Sr2PCl", "space_group": "I4_1/amd", "share_of_atoms": 0.5, "formation_energy_eV_per_atom": -1.99, "structure_is_from": "our own calculations"}], "energy_above_that_mixture_meV_per_atom": 9}, "structure": {"cell": {"a": 7.671, "b": 4.428, "c": 7.616, "beta": 109.62}, "sites": [["Sr", "2m", 0.2639, 0, 0.7856], ["Sr", "2n", 0.2408, 0.5, 0.2162], ["P", "1a", 0, 0, 0], ["P", "1e", 0.5, 0.5, 0], ["Br", "1f", 0, 0.5, 0.5], ["Cl", "1g", 0.5, 0, 0.5]], "relaxed_in": "r²SCAN+rVV10", "before_relaxation": {"source": "a calculated one, made by putting other elements into a structure from the Materials Project or the Crystallography Open Database and relaxing it with the learned potential PET-OMat", "space_group": "P2/m", "cell": {"a": 7.719, "b": 4.456, "c": 7.788, "beta": 109.32}, "sites": [["Sr", "2m", 0.2652, 0, 0.7898], ["Sr", "2n", 0.2389, 0.5, 0.2121], ["P", "1a", 0, 0, 0], ["P", "1e", 0.5, 0.5, 0], ["Br", "1f", 0, 0.5, 0.5], ["Cl", "1g", 0.5, 0, 0.5]]}}, "notes_on_the_results": {"notes": ["Through its 3 P, 2 Br and 1 Cl, Sr1 shares edges with 12 Sr, and corners with 6 Sr (Sr–P/Cl/Br–Sr 180°). Through its 3 P, 1 Br and 2 Cl, Sr2 shares edges with 12 Sr, and corners with 6 Sr (Sr–P/Cl/Br–Sr 180°).", "The formation energy is relative to fcc Sr (ferromagnetic in r²SCAN+rVV10, unlike the real metal; the moments lower that metal by about 8 meV per Sr atom), black P (measured enthalpies usually start from red P or else from white P, which lies higher), solid Br₂ and Cl₂ molecules.", "No moments survive from a start with parallel spins.", "The band gap is direct, at Γ. The conduction bands are as low at the zone-boundary point k = (0.5, 0.5, −0.5), to within 0.01 eV. Here k is in the reciprocal axes of the conventional cell."], "on_the_method": {"known_error": "On compounds with a large volume per atom in our tests, it missed measured formation enthalpies by 0.06 eV per atom and volumes by 1.7% on average. Its competing phases and elements may have used any of our builds. Put on one zero, their energies agreed within 0.13 meV per atom in nine of ten, but about one magnetic run in fifty ended in another state."}}, "run_times": {"relaxation_and_ground_state": ["The learned potential PET-MAD, first guess at the structure, which DFT may not use (8 atoms): 13 s on 4 vCPUs (AMD EPYC).", "r²SCAN+rVV10 single point, 2 runs (8 atoms): 8 s (36 k-points, spin-polarised) and 13 s (144 k-points) on 4 vCPUs (Intel Xeon).", "r²SCAN+rVV10 relaxation (8 atoms, 36 k-points, 5 steps): 16 s on 4 vCPUs (Intel Xeon).", "r²SCAN+rVV10 single point with band energies (8 atoms, 36 k-points, bands at 108 k-points): 7 s on 16 vCPUs (Intel Xeon).", "r²SCAN+rVV10 single point with band energies, 2 runs (8 atoms, 36 k-points): 6 s (bands at 10 k-points) and 12 s (bands at 46 k-points) on 4 vCPUs (Intel Xeon).", "Together these used 6.4 vCPU-minutes."]}}